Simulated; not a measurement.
{"formula": "CsRb2InCl6", "space_group": "P2_1/c", "property": "orbital make-up of the electronic states", "method": {"name": "r²SCAN+rVV10, with Löwdin's projections of the states", "program": "our DFT code", "known_error": "In our tests on 61 crystals, our DFT code and VASP agreed within 0.05 eV on a centre and 1 point on a share nine times in ten, but another choice of orbitals often changes a share by 10 to 60% of itself, and typically moves a centre by 0.1 eV, or by 0.3 for an early metal's d and 0.7 for a metal's p."}, "notes": ["Our DFT code projects the states on free atoms' orbitals, made orthogonal by Löwdin's method, and our own script averages over energy, so counts and shares are approximate.", "A shell's centre is the mean energy of the middle 80% of its filled states, over all its element's atoms, and its marks are the means around their 10% and 90% points. Its count includes its share of the bonds, so a formally empty shell has one too.", "Energies are from the valence-band top, and states are counted down to −17 eV. A shell may have gaps between its marks, so its centre is a mean and needn't be a level. Weight in a distant band can pull a mark far out, and the centre too.", "The shares of the highest filled and the lowest empty state are means over any states that are degenerate with them. Those within 0.3 eV can differ, since a flatter band nearby can outweigh that state.", "The rest of the states lies in shells that aren't named, such as most elements' outer s, or in no orbital, as between the atoms. At the lowest empty state it is so large that the named shells are a poor description. Most metals' empty p shells aren't projected on, so their neighbours' counts and shares take in part of that weight.", "The empty d shell of Cs isn't projected on, so the other atoms' shares take in part of that weight.", "These states are calculated without spin–orbit coupling, which would split Cs 5p, In 5p and Rb 4p.", "The remaining notes are on the crystal's structure and ground state.", "The gap of a halide in r²SCAN+rVV10 is typically 25 to 35% too narrow, by our tests."], "structure": {"cell": {"a": 7.54, "b": 8.299, "c": 12.538, "beta": 122.55}, "sites": [["Cs", "2a", 0, 0, 0], ["Rb", "4e", 0.207, 0.0765, 0.7411], ["In", "2d", 0.5, 0, 0.5], ["Cl", "4e", 0.1811, 0.1595, 0.4551], ["Cl", "4e", 0.2704, 0.7478, 0.4096], ["Cl", "4e", 0.4281, 0.0756, 0.286]], "relaxed_in": "r²SCAN+rVV10", "starting_structure": "a calculated one from the Alexandria database"}, "values": {"filled_shells": {"Cs 5p": {"electrons_per_atom": 6.0, "centre_eV": -6.07, "lower_mark_eV": -6.1, "upper_mark_eV": -5.7}, "Rb 4p": {"electrons_per_atom": 6.0, "centre_eV": -8.41, "lower_mark_eV": -8.5, "upper_mark_eV": -8.3}, "In 5s": {"electrons_per_atom": 0.8, "centre_eV": -5.61, "lower_mark_eV": -13.7, "upper_mark_eV": -4.1}, "In 5p": {"electrons_per_atom": 1.4, "centre_eV": null, "lower_mark_eV": null, "upper_mark_eV": -2.1}, "Cl 3p": {"electrons_per_atom": 5.6, "centre_eV": -0.88, "lower_mark_eV": -2.5, "upper_mark_eV": -0.2}}, "shares_within_0.3_eV_of_the_valence_band_top_percent": {"Cl 3p": 99, "the rest": 1}, "shares_within_0.3_eV_of_the_conduction_band_bottom_percent": {"In 5s": 47, "Cl 3p": 32, "the rest": 20}, "shares_of_the_highest_filled_state_percent": {"Cl 3p": 98, "the rest": 2}, "shares_of_the_lowest_empty_state_percent": {"In 5s": 37, "Cl 3p": 23, "the rest": 40}}, "ground_state": {"method": "r²SCAN+rVV10", "program": "our DFT code", "energy_above_hull_meV_per_atom": 44, "magnetic_order": "none"}, "notes_on_the_results": {"notes": ["Part of In 5p lies far down, among the s bands, which pull its lower mark down to −13.4 eV, and can pull its centre too, which comes out at −6.66 eV, so neither is given as a value.", "The highest energy at which Cs 5p holds most of the states is −5.97 eV, and the next band begins 1.70 eV above that. The highest energy at which Rb 4p holds most of the states is −8.32 eV, and the next band begins 2.15 eV above that."]}, "run_times": {"this_property": ["Our DFT code, r²SCAN+rVV10 single point with density of states (20 atoms, 36 k-points, 336-point k-mesh for the density of states): 49 s on 16 vCPUs (AMD EPYC)."]}}